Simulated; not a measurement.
{"series": "Permittivity and gap: anatase TiO₂ with 4 Mg for Ti and 8 M for Ti in 12 formula units, in the lowest arrangement found, stress-free", "what_changes": "M", "about": "These values are gathered from the members' own records, and the series may have further members that aren't given here. A pair of members is compared in the methods that have both. The methods disagree on it if two put it in opposite orders, each by more than any stated margin, and it's otherwise too close to tell if one is within that margin. Signs are counted likewise. A percentage is null where the mean size is within the margin. Agreement between methods doesn't show that they're right.", "quantities": [{"quantity": "1000 over the mean static permittivity", "methods_and_checks": ["DFT in VASP at 0 K, in small ordered cells, from structures that the learned potential PET-MAD proposed. Each functional has its own relaxations. A ferroelectric cell's permittivity is that of one frozen domain. So a dopant or strain that makes it more polar can lower it here, and yet raise it at room temperature, by bringing the Curie point nearer. No such permittivity has a check against measurements. Of the checks against measurements that bear on such cells, r²SCAN+rVV10 passed 1 and missed 3, as the members' records say. It missed the check of changes with doping and alloying. A doped cell is one arrangement in one shape of cell, either of which can decide the sign of a change."], "members": [{"member": "Sb", "note": "As the cell repeats, its added Sb and Mg atoms form an endless network of sites under 4 Å apart. By formal charges, its ions' shifts give a polarisation in µC/cm² of 2.4 in r²SCAN+rVV10, 2.5 in PBEsol and 2.4 in the LDA. Its own record lists a doubt.", "r²SCAN+rVV10": 111.7, "PBEsol": 104.2, "LDA": 109.4}, {"member": "Ta", "note": "As the cell repeats, its added Ta and Mg atoms form an endless network of sites under 4 Å apart.", "r²SCAN+rVV10": 53.8, "PBEsol": 50.7, "LDA": 55.3}], "agreement": {"margin": 0.8, "all methods": {"on_each_member's_sign": {"agree": 2, "disagree": 0}, "on_each_pair's_order": {"agree": 1, "disagree": 0}}, "PBEsol against r²SCAN+rVV10": {"on_each_member's_sign": {"agree": 2, "disagree": 0}, "on_each_pair's_order": {"agree": 1, "disagree": 0}, "mean_difference": -5.3, "mean_absolute_difference_as_percent_of_the_mean_size": 6.4, "mean_absolute_difference_in_changes_between_members_as_percent_of_their_mean_size": 7.6}, "LDA against r²SCAN+rVV10": {"on_each_member's_sign": {"agree": 2, "disagree": 0}, "on_each_pair's_order": {"agree": 1, "disagree": 0}, "mean_difference": -0.4, "mean_absolute_difference_as_percent_of_the_mean_size": 2.3, "mean_absolute_difference_in_changes_between_members_as_percent_of_their_mean_size": 6.6}}}, {"quantity": "the permittivity between fields of ±1 MV/cm along the most polarisable axis", "methods_and_checks": ["DFT in VASP at 0 K, in small ordered cells, from structures that the learned potential PET-MAD proposed. Each functional has its own relaxations. Of the checks against measurements that bear on such cells, r²SCAN+rVV10 passed none and missed 1, as the members' records say. A doped cell is one arrangement in one shape of cell, either of which can decide the sign of a change."], "members": [{"member": "Sb", "note": "As the cell repeats, its added Sb and Mg atoms form an endless network of sites under 4 Å apart. Its own record lists a doubt.", "r²SCAN+rVV10": 9.47, "PBEsol": 10.3, "LDA": 9.7}, {"member": "Ta", "note": "As the cell repeats, its added Ta and Mg atoms form an endless network of sites under 4 Å apart.", "r²SCAN+rVV10": 23.0, "PBEsol": 24.5, "LDA": 22.5}], "agreement": {"margin": 0.7, "all methods": {"on_each_member's_sign": {"agree": 2, "disagree": 0}, "on_each_pair's_order": {"agree": 1, "disagree": 0}}, "PBEsol against r²SCAN+rVV10": {"on_each_member's_sign": {"agree": 2, "disagree": 0}, "on_each_pair's_order": {"agree": 1, "disagree": 0}, "mean_difference": 1.17, "mean_absolute_difference_as_percent_of_the_mean_size": 7.2, "mean_absolute_difference_in_changes_between_members_as_percent_of_their_mean_size": 5.0}, "LDA against r²SCAN+rVV10": {"on_each_member's_sign": {"agree": 2, "disagree": 0}, "on_each_pair's_order": {"agree": 1, "disagree": 0}, "mean_difference": -0.135, "mean_absolute_difference_as_percent_of_the_mean_size": 2.2, "mean_absolute_difference_in_changes_between_members_as_percent_of_their_mean_size": 5.4}}}, {"quantity": "the gap, in eV", "methods_and_checks": ["DFT in VASP at 0 K, in small ordered cells, from structures that the learned potential PET-MAD proposed. Each functional has its own relaxations, but for the hybrids and any G₀W₀, which are on the r²SCAN+rVV10 structures. Of the checks against measurements that bear on such cells, HSE06 passed 1 and missed none, as the members' records say. A doped cell is one arrangement in one shape of cell, either of which can decide the sign of a change."], "members": [{"member": "Sb", "note": "As the cell repeats, its added Sb and Mg atoms form an endless network of sites under 4 Å apart. Its own record lists a doubt.", "r²SCAN+rVV10": 1.7, "PBEsol": 0.95, "LDA": 1.14, "HSE06": 2.81, "dielectric-dependent hybrid": 3.6}, {"member": "Ta", "note": "As the cell repeats, its added Ta and Mg atoms form an endless network of sites under 4 Å apart.", "r²SCAN+rVV10": 3.9, "PBEsol": 3.42, "LDA": 3.36, "HSE06": 4.92, "dielectric-dependent hybrid": 5.49}], "agreement": {"margin": 0.02, "all methods": {"on_each_member's_sign": {"agree": 2, "disagree": 0}, "on_each_pair's_order": {"agree": 1, "disagree": 0}}, "PBEsol against r²SCAN+rVV10": {"on_each_member's_sign": {"agree": 2, "disagree": 0}, "on_each_pair's_order": {"agree": 1, "disagree": 0}, "mean_difference": -0.615, "mean_absolute_difference_as_percent_of_the_mean_size": 22.0, "mean_absolute_difference_in_changes_between_members_as_percent_of_their_mean_size": 12.3}, "LDA against r²SCAN+rVV10": {"on_each_member's_sign": {"agree": 2, "disagree": 0}, "on_each_pair's_order": {"agree": 1, "disagree": 0}, "mean_difference": -0.55, "mean_absolute_difference_as_percent_of_the_mean_size": 19.6, "mean_absolute_difference_in_changes_between_members_as_percent_of_their_mean_size": 0.9}, "HSE06 against r²SCAN+rVV10": {"on_each_member's_sign": {"agree": 2, "disagree": 0}, "on_each_pair's_order": {"agree": 1, "disagree": 0}, "mean_difference": 1.06, "mean_absolute_difference_as_percent_of_the_mean_size": 38.0, "mean_absolute_difference_in_changes_between_members_as_percent_of_their_mean_size": 4.1}, "dielectric-dependent hybrid against r²SCAN+rVV10": {"on_each_member's_sign": {"agree": 2, "disagree": 0}, "on_each_pair's_order": {"agree": 1, "disagree": 0}, "mean_difference": 1.75, "mean_absolute_difference_as_percent_of_the_mean_size": 62.3, "mean_absolute_difference_in_changes_between_members_as_percent_of_their_mean_size": 14.1}}}]}